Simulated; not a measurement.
{"formula": "Sr2HfNbO6", "space_group": "C2/m", "property": "band gap", "method": {"name": "HSE06, without phonons or spin–orbit coupling", "program": "dft", "known_error": "We have no test on such magnets, and in our tests on 44 magnetic insulators of 3d metals HSE06 missed the measured gap by 0.7 eV on average."}, "notes": ["Whether the gap is direct is judged in the zone of the magnetic cell, which is twice as large as the crystal's primitive cell and folds its bands.", "An atomic sphere holds only a third to three quarters of a 4d or 5d ion's spin.", "The remaining notes are on the crystal's structure and ground state.", "Without a U, r²SCAN can turn an insulating oxide or halide with moments into a metal.", "r²SCAN can give a metal moments that are too large, or that the real one lacks, and can choose the wrong order."], "caution": "Some of these results are doubtful; see the notes after them.", "values": {"band_gap_eV": 0.51, "gap_type": "indirect", "least_direct_gap_eV": 1.11, "sizes_of_the_largest_moments_within_atomic_spheres_μB": {"Nb": 0.44}}, "structure": {"cell": {"a": 9.924, "b": 5.744, "c": 5.778, "beta": 125.5}, "sites": [["Sr", "4i", 0.2493, 0, 0.7434], ["Hf", "2a", 0, 0, 0], ["Nb", "2d", 0, 0.5, 0.5], ["O", "4i", 0.2532, 0, 0.1901], ["O", "8j", 0.0338, 0.2523, 0.2864]], "relaxed_in": "r²SCAN", "starting_structure": "a calculated one from the Alexandria database"}, "ground_state": {"method": "r²SCAN", "program": "dft", "energy_above_hull_meV_per_atom": 43, "band_gap_eV": 0.0, "band_gap_with_spin_orbit_eV": 0.0, "magnetic_order": "antiferromagnetic", "kind_of_order_is_decided_in_this_method": false}, "notes_on_the_results": {"notes": ["HSE06's state is the lower of two that were found with the d or f orbitals filled differently, by 1 meV per atom.", "HSE06 can hold up moments and open a false gap in a compound of a 4d or 5d metal that is really a metal, as many ruthenates and molybdates are.", "The structure was relaxed as a metal's, since r²SCAN leaves it no gap.", "The remaining notes are on the crystal's structure and ground state.", "The magnetic order is undecided, since the runs disagree on how the lowest states rank."]}, "run_times": {"this_property": ["HSE06 single point with band energies, 5 runs (20 atoms, 64 k-points, spin-polarised): from 2.7 min (bands at 7 k-points) to 3.6 min (bands at 8 k-points) on 16 vCPUs (AMD EPYC), summing to 16 min.", "PBEsol+U single point, 2 runs (20 atoms, 15 k-points, spin-polarised): 11 to 15 s each on 4 vCPUs (AMD EPYC).", "PBEsol+U search for the lowest filling of the orbitals (20 atoms, 15 k-points, spin-polarised, light settings): 4.5 min on 4 vCPUs (AMD EPYC).", "Together these used 4.7 vCPU-hours."]}}